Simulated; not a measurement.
{"subject": "A step of wet etching: the Si–N bond of SiF₂–NH in the ring SiF₂NH(SiH₂NH)₂, attacked in water by F⁻, with 3 further water molecules", "context": "The cluster is a free molecule that stands for one site of silicon nitride, with no lattice to hold it. The etchant is met in ammonium fluoride and buffered HF. Clusters and etchants are crossed systematically, so this needn't be a workable etch, and one step's rate isn't a film's etch rate.", "cluster_smiles": "F[Si:1]1(F)N[SiH2]N[SiH2][NH:2]1", "etchant_smiles": "[F-:3]", "numbered_atoms": "1 is the centre, 2 leaves it, and 3 or an atom like it attacks. Protons on N, O, S and halogens are free to move, so the names are of the starting forms.", "total_charge": -1, "method": {"search": "A learned potential (OrbMol-v2), with a correction for the solvent that we fitted to DFT, searched at random for the complexes, intermediates and saddles, with protons passing directly or by way of the other molecules. It kept only paths on which the named etchant breaks the named bond, though a water may bind the centre too, and which leave the cluster's other bonds whole. So an attack by another of the molecules, on another bond or on a capping group may be faster. Most of that search ran on a quicker network that we taught to copy the potential, which then refined the lowest. All structures are closed shells, so no path by way of radicals, or of the solid's own electrons and holes, was searched.", "structures_and_vibrations": "B3LYP-D4 in PySCF, in a C-PCM continuum of water with SMD's radii (but at least 2 Å for metals), then converged the lowest candidates, followed each saddle downhill to both its ends by relaxations in short steps, and gave the vibrations, by differences of its forces. Its basis is def2-SVP on H to F, and def2-TZVP on heavier atoms without the main groups' f functions, with diffuse functions on N, chalcogens and halogens. Every structure, vibration and energy here is from DFT or beyond. ", "energies": "Final energies are single points by PySCF, in the def2-TZVPD basis with density fitting, in SMD's continuum of water at 25 °C, with SMD18's radii for Br and I and at least 2 Å for each metal. Elements past Kr have def2's scalar-relativistic core potentials, and there is no other relativity, no spin–orbit coupling and no counterpoise correction. The second continuum is C-PCM, with 1.2 times the van der Waals radii (1.32 Å for H, and at least 2.4 Å for metals) and no surface tensions. The values in a vacuum are on the same structures. There most ions with two or more negative charges don't bind their last electrons, which only the basis holds in. CCSD(T) is a composite estimate of its basis limit in a vacuum, with ωB97M-V's solvation energy added: Hartree–Fock in quadruple zeta, MP2's correlation extrapolated from triple and quadruple zeta (both by PySCF), and Psi4's DLPNO-CCSD(T) less its local MP2 in triple zeta, with its normal cut-offs, but for a tight one on pairs and looser ones on triples. The bases are jun-cc-pV(n+d)Z for H, B to F and Al to Cl, cc-pwCVnZ for the d block, and aug-cc-pwCVnZ less its highest diffuse shell for the heavier p block, with core potentials from Cu on. The d block's outer cores and the heavier p block's d shells are correlated, and other cores are frozen. On 14 small reactions of ours, the local approximation was 0.014 eV (0.6% of their mean size) from canonical CCSD(T) on average, and at most 0.04 eV (3%), and bound every complex a little too weakly.", "charges_and_bond_orders": "Charges, Wiberg's bond orders (both in intrinsic atomic orbitals) and frontier levels are ωB97M-V's in SMD. Atoms are numbered by their lines in that point's own structure, and angles are in degrees.", "free_energies": "A free energy adds to each method's energy the zero-point and thermal terms of a rigid rotor and harmonic oscillator, with Grimme's free-rotor entropy for soft modes, at 1 mol/L. Each state is the lowest arrangement that was found for it, with no symmetry number or entropy of conformers, so values are for one bond. Changes of conformer and of hydrogen bonds, the moves of protons away from an intermediate's centre or within the reactants' and products' complexes, and a metal's uptake of water are all taken to be fast.", "barriers_and_rates": "The barrier is the largest rise in free energy along the path, from the separate reactants, their complex, or any intermediate that is reached before that rise's top. B3LYP-D4, with estimated thermal terms, judges which minima off the path are so reached. But where such a minimum seemed deep enough to raise the barrier, and its way in lay within about 30 kJ/mol of that top, ωB97M-V at 25 °C settles it for all methods. Every method's barrier is along the path that is lowest by ωB97M-V, which needn't be its own lowest. Rates are Eyring's, with no tunnelling or recrossing. The continuum is that of pure water at 25 °C at every temperature, which is a rough stand-in for a hot or concentrated bath, and its own entropy is counted in the energy. Bringing molecules together costs a gas's entropy here, so a barrier from the separate reactants probably grows too fast with temperature, by roughly 15 kJ/mol in 100 K, and these rates give no reliable activation energy."}, "known_errors": "These calculations missed their check against measurements, in every method. On 31 measured rates of molecules in water, ωB97M-V's barriers are 13 kJ/mol (17%) off on average, which is over a hundredfold in rate. It orders 49 of 53 clearly different pairs of molecules' rates rightly, but its differences are about as far off as the measured ones are large. Against 19 etch rates of Si, Ge and their compounds, each taken as one site's barrier, it's 27 kJ/mol (30%) off, and orders only 16 of 21 clear pairs rightly, so it doesn't predict selectivities. Its 22 activation energies are 30 kJ/mol (51%) too low on average. No molecule tested an oxidation, fluoride's attack on Si, or any bond of Si or Ge but Si–O, and nothing tested HfO₂, ZrO₂, a low-k film or any III–V compound but AlN. For Si–N bonds, ωB97M-V's barriers are 38 kJ/mol (40%) too low on average against six etch rates of silicon nitride, and they wrongly make it faster than silica in dilute HF. In our own tests, three new searches in place of the one, with an earlier and less thorough way of following them up, moved 102 barriers by 4 kJ/mol (6%) on average, 13 of them by over 10, and by at most 26. Converging and vibrating the structures again in a triple-zeta basis on every atom moved 21 smaller cases' barriers by 1.2 kJ/mol (1.4%) on average, and by at most 4. The forces leave out the grid's response. Adding it, on a finer grid, moved 34 structures' free energies by 0.3 kJ/mol on average (0.4% of a typical barrier), and by at most 3.", "separate_reactants": {"about": "The zero of every level is the cluster alone at 1 mol/L, and the etchant together with its waters at 1 mol/L, each in the continuum.", "cluster": {"centre": "Si2", "centre's_charge": 1.97, "centre's_neighbours": [{"atoms": "Si2–N8", "group": "NH(Si), which leaves", "length_ang": 1.686, "bond_order": 0.83, "charge": -1.22, "hydrogen_bonds_accepted": 0}, {"atoms": "Si2–F1", "group": "F", "length_ang": 1.616, "bond_order": 0.62, "charge": -0.58, "hydrogen_bonds_accepted": 0, "angle_from_the_leaving_atom": 112}, {"atoms": "Si2–F3", "group": "F", "length_ang": 1.614, "bond_order": 0.63, "charge": -0.58, "hydrogen_bonds_accepted": 0, "angle_from_the_leaving_atom": 110}, {"atoms": "Si2–N4", "group": "NH(Si)", "length_ang": 1.685, "bond_order": 0.83, "charge": -1.22, "hydrogen_bonds_accepted": 0, "angle_from_the_leaving_atom": 111}], "highest_filled_eV": -9.753, "lowest_empty_eV": 0.739, "imaginary_modes_counted_as_real_per_cm": ["31i", "10i"]}, "etchant_with_its_waters": {"molecules": "F⁻ + 3 H₂O", "highest_filled_eV": -11.043, "imaginary_modes_counted_as_real_per_cm": ["44i"]}}, "mechanism": "associative: the centre takes a new group, and the bond breaks afterwards", "lowest_path_found": [{"point": "the reactants' complex", "molecules": "Si₃H₇N₃F₂ + F⁻ + 3 H₂O", "free_energy_at_25_C_kJ_per_mol": {"ωB97M-V": 27.7, "PBE0-D3(BJ)": 26.9, "r²SCAN-D4": 23.5, "LC-ωPBE-D3(BJ)": 31.3, "ωB97M-V in C-PCM": 32.2}, "energy_without_thermal_terms_by_ωB97M-V_kJ_per_mol": -34.9, "centre": "Si2", "centre's_charge": 1.94, "centre's_neighbours": [{"atoms": "Si2–N8", "group": "NH(Si), which leaves", "length_ang": 1.685, "bond_order": 0.84, "charge": -1.21, "hydrogen_bonds_accepted": 0}, {"atoms": "Si2–F1", "group": "F", "length_ang": 1.62, "bond_order": 0.62, "charge": -0.57, "hydrogen_bonds_accepted": 0, "angle_from_the_leaving_atom": 110}, {"atoms": "Si2–F3", "group": "F", "length_ang": 1.621, "bond_order": 0.61, "charge": -0.58, "hydrogen_bonds_accepted": 0, "angle_from_the_leaving_atom": 112}, {"atoms": "Si2–N4", "group": "NH(Si)", "length_ang": 1.676, "bond_order": 0.85, "charge": -1.23, "hydrogen_bonds_accepted": 0, "angle_from_the_leaving_atom": 112}], "imaginary_modes_counted_as_real_per_cm": ["4i"]}, {"point": "saddle 1", "what": "Between the two ends of its descents, Si2–O12 forms and H25 moves from O12 to F9.", "unstable_mode_per_cm": "134i", "that_mode_mostly_changes": ["Si2–O12"], "free_energy_at_25_C_kJ_per_mol": {"ωB97M-V": 71.8, "PBE0-D3(BJ)": 76.6, "r²SCAN-D4": 70.5, "LC-ωPBE-D3(BJ)": 76.5, "ωB97M-V in C-PCM": 65.8}, "energy_without_thermal_terms_by_ωB97M-V_kJ_per_mol": -6.1, "centre": "Si2", "centre's_charge": 1.92, "centre's_neighbours": [{"atoms": "Si2–N8", "group": "NH(Si), which leaves", "length_ang": 1.715, "bond_order": 0.77, "charge": -1.19, "hydrogen_bonds_accepted": 1}, {"atoms": "Si2–F1", "group": "F", "length_ang": 1.64, "bond_order": 0.59, "charge": -0.61, "hydrogen_bonds_accepted": 0, "angle_from_the_leaving_atom": 102}, {"atoms": "Si2–F3", "group": "F", "length_ang": 1.617, "bond_order": 0.62, "charge": -0.58, "hydrogen_bonds_accepted": 0, "angle_from_the_leaving_atom": 117}, {"atoms": "Si2–N4", "group": "NH(Si)", "length_ang": 1.701, "bond_order": 0.8, "charge": -1.21, "hydrogen_bonds_accepted": 0, "angle_from_the_leaving_atom": 116}, {"atoms": "Si2–O12", "group": "OH₂", "length_ang": 2.423, "bond_order": 0.15, "charge": -0.77, "hydrogen_bonds_accepted": 0, "angle_from_the_leaving_atom": 80}], "other_changing_bonds": [{"atoms": "F9–H25", "length_ang": 1.479, "bond_order": 0.18}, {"atoms": "O12–H25", "length_ang": 1.022, "bond_order": 0.66}]}, {"point": "intermediate 1", "what": "an adduct", "molecules": "Si₃H₈N₃OF₂⁻ + HF + 2 H₂O", "free_energy_at_25_C_kJ_per_mol": {"ωB97M-V": 32.1, "PBE0-D3(BJ)": 34.0, "r²SCAN-D4": 27.5, "LC-ωPBE-D3(BJ)": 33.6, "ωB97M-V in C-PCM": 28.8}, "energy_without_thermal_terms_by_ωB97M-V_kJ_per_mol": -47.9, "centre": "Si2", "centre's_charge": 1.87, "centre's_neighbours": [{"atoms": "Si2–N8", "group": "NH(Si), which leaves", "length_ang": 1.792, "bond_order": 0.63, "charge": -1.12, "hydrogen_bonds_accepted": 1}, {"atoms": "Si2–F1", "group": "F", "length_ang": 1.754, "bond_order": 0.43, "charge": -0.65, "hydrogen_bonds_accepted": 0, "angle_from_the_leaving_atom": 87}, {"atoms": "Si2–F3", "group": "F", "length_ang": 1.731, "bond_order": 0.46, "charge": -0.62, "hydrogen_bonds_accepted": 1, "angle_from_the_leaving_atom": 92}, {"atoms": "Si2–N4", "group": "NH(Si)", "length_ang": 1.739, "bond_order": 0.74, "charge": -1.19, "hydrogen_bonds_accepted": 0, "angle_from_the_leaving_atom": 114}, {"atoms": "Si2–O12", "group": "OH", "length_ang": 1.672, "bond_order": 0.73, "charge": -0.91, "hydrogen_bonds_accepted": 0, "angle_from_the_leaving_atom": 121}]}, {"point": "saddle 2", "what": "Between the two ends of its descents, H21 moves from F9 to O10 and H24 moves from O10 to N8.", "unstable_mode_per_cm": "762i", "that_mode_mostly_changes": ["N8–H24", "O10–H24", "F9–H21", "O10–H21"], "free_energy_at_25_C_kJ_per_mol": {"ωB97M-V": 57.6, "PBE0-D3(BJ)": 50.0, "r²SCAN-D4": 40.3, "LC-ωPBE-D3(BJ)": 54.6, "ωB97M-V in C-PCM": 52.1}, "energy_without_thermal_terms_by_ωB97M-V_kJ_per_mol": -11.8, "centre": "Si2", "centre's_charge": 1.87, "centre's_neighbours": [{"atoms": "Si2–N8", "group": "NH(Si), which leaves", "length_ang": 1.873, "bond_order": 0.54, "charge": -1.11, "hydrogen_bonds_accepted": 1}, {"atoms": "Si2–F1", "group": "F", "length_ang": 1.741, "bond_order": 0.48, "charge": -0.66, "hydrogen_bonds_accepted": 0, "angle_from_the_leaving_atom": 177}, {"atoms": "Si2–F3", "group": "F", "length_ang": 1.662, "bond_order": 0.56, "charge": -0.61, "hydrogen_bonds_accepted": 0, "angle_from_the_leaving_atom": 91}, {"atoms": "Si2–N4", "group": "NH(Si)", "length_ang": 1.734, "bond_order": 0.76, "charge": -1.2, "hydrogen_bonds_accepted": 0, "angle_from_the_leaving_atom": 94}, {"atoms": "Si2–O12", "group": "OH", "length_ang": 1.692, "bond_order": 0.67, "charge": -0.89, "hydrogen_bonds_accepted": 1, "angle_from_the_leaving_atom": 88}], "other_changing_bonds": [{"atoms": "N8–H24", "length_ang": 1.415, "bond_order": 0.33}, {"atoms": "F9–H21", "length_ang": 1.166, "bond_order": 0.38}, {"atoms": "O10–H21", "length_ang": 1.183, "bond_order": 0.45}, {"atoms": "O10–H24", "length_ang": 1.132, "bond_order": 0.51}]}, {"point": "intermediate 2", "what": "an adduct", "molecules": "Si₃H₉N₃OF₂ + F⁻ + 2 H₂O", "free_energy_at_25_C_kJ_per_mol": {"ωB97M-V": 7.5, "PBE0-D3(BJ)": 7.5, "r²SCAN-D4": 1.1, "LC-ωPBE-D3(BJ)": 8.2, "ωB97M-V in C-PCM": 10.0}, "energy_without_thermal_terms_by_ωB97M-V_kJ_per_mol": -71.3, "note": "It's the same molecule as intermediate 4, but for its conformer and any protons away from the centre, with a like group named as the one that leaves. So no saddle need be crossed between them.", "centre": "Si2", "centre's_charge": 1.91, "centre's_neighbours": [{"atoms": "Si2–N8", "group": "NH₂(Si), which leaves", "length_ang": 2.062, "bond_order": 0.38, "charge": -0.96, "hydrogen_bonds_accepted": 0}, {"atoms": "Si2–F1", "group": "F", "length_ang": 1.691, "bond_order": 0.52, "charge": -0.65, "hydrogen_bonds_accepted": 0, "angle_from_the_leaving_atom": 173}, {"atoms": "Si2–F3", "group": "F", "length_ang": 1.65, "bond_order": 0.57, "charge": -0.61, "hydrogen_bonds_accepted": 0, "angle_from_the_leaving_atom": 83}, {"atoms": "Si2–N4", "group": "NH(Si)", "length_ang": 1.731, "bond_order": 0.75, "charge": -1.2, "hydrogen_bonds_accepted": 0, "angle_from_the_leaving_atom": 92}, {"atoms": "Si2–O12", "group": "OH", "length_ang": 1.648, "bond_order": 0.76, "charge": -0.95, "hydrogen_bonds_accepted": 0, "angle_from_the_leaving_atom": 89}]}, {"point": "saddle 3", "what": "Between the two ends of its descents, Si2–F9 forms.", "unstable_mode_per_cm": "141i", "that_mode_mostly_changes": ["Si2–F9"], "free_energy_at_25_C_kJ_per_mol": {"ωB97M-V": 47.6, "PBE0-D3(BJ)": 60.2, "r²SCAN-D4": 44.3, "LC-ωPBE-D3(BJ)": 55.4, "ωB97M-V in C-PCM": 49.4}, "energy_without_thermal_terms_by_ωB97M-V_kJ_per_mol": -35.9, "centre": "Si2", "centre's_charge": 1.87, "centre's_neighbours": [{"atoms": "Si2–N8", "group": "NH₂(Si), which leaves", "length_ang": 1.959, "bond_order": 0.45, "charge": -0.94, "hydrogen_bonds_accepted": 0}, {"atoms": "Si2–F1", "group": "F", "length_ang": 1.707, "bond_order": 0.48, "charge": -0.62, "hydrogen_bonds_accepted": 0, "angle_from_the_leaving_atom": 84}, {"atoms": "Si2–F3", "group": "F", "length_ang": 1.689, "bond_order": 0.53, "charge": -0.64, "hydrogen_bonds_accepted": 0, "angle_from_the_leaving_atom": 85}, {"atoms": "Si2–N4", "group": "NH(Si)", "length_ang": 1.744, "bond_order": 0.7, "charge": -1.2, "hydrogen_bonds_accepted": 0, "angle_from_the_leaving_atom": 99}, {"atoms": "Si2–F9", "group": "F", "length_ang": 2.452, "bond_order": 0.15, "charge": -0.68, "hydrogen_bonds_accepted": 2, "angle_from_the_leaving_atom": 72}, {"atoms": "Si2–O12", "group": "OH", "length_ang": 1.685, "bond_order": 0.71, "charge": -0.93, "hydrogen_bonds_accepted": 0, "angle_from_the_leaving_atom": 153}]}, {"point": "intermediate 3", "what": "an adduct", "molecules": "Si₃H₉N₃OF₃⁻ + 2 H₂O", "free_energy_at_25_C_kJ_per_mol": {"ωB97M-V": -0.3, "PBE0-D3(BJ)": 11.9, "r²SCAN-D4": -2.4, "LC-ωPBE-D3(BJ)": 7.6, "ωB97M-V in C-PCM": -4.0}, "energy_without_thermal_terms_by_ωB97M-V_kJ_per_mol": -89.4, "note": "It's the same molecule as intermediate 5, but for its conformer and any protons away from the centre, with a like group named as the one that leaves. So no saddle need be crossed between them.", "centre": "Si2", "centre's_charge": 1.88, "centre's_neighbours": [{"atoms": "Si2–N8", "group": "NH₂(Si), which leaves", "length_ang": 2.054, "bond_order": 0.38, "charge": -0.94, "hydrogen_bonds_accepted": 0}, {"atoms": "Si2–F1", "group": "F", "length_ang": 1.727, "bond_order": 0.49, "charge": -0.66, "hydrogen_bonds_accepted": 0, "angle_from_the_leaving_atom": 83}, {"atoms": "Si2–F3", "group": "F", "length_ang": 1.743, "bond_order": 0.45, "charge": -0.62, "hydrogen_bonds_accepted": 1, "angle_from_the_leaving_atom": 84}, {"atoms": "Si2–N4", "group": "NH(Si)", "length_ang": 1.799, "bond_order": 0.62, "charge": -1.2, "hydrogen_bonds_accepted": 0, "angle_from_the_leaving_atom": 93}, {"atoms": "Si2–F9", "group": "F", "length_ang": 1.716, "bond_order": 0.49, "charge": -0.66, "hydrogen_bonds_accepted": 0, "angle_from_the_leaving_atom": 86}, {"atoms": "Si2–O12", "group": "OH", "length_ang": 1.746, "bond_order": 0.59, "charge": -0.89, "hydrogen_bonds_accepted": 1, "angle_from_the_leaving_atom": 174}]}, {"point": "saddle 4", "what": "Between the two ends of its descents, Si2–N8 breaks.", "unstable_mode_per_cm": "46i", "that_mode_mostly_changes": ["Si2–N8"], "free_energy_at_25_C_kJ_per_mol": {"ωB97M-V": 3.0, "PBE0-D3(BJ)": 15.9, "r²SCAN-D4": 0.6, "LC-ωPBE-D3(BJ)": 14.9, "ωB97M-V in C-PCM": -1.4}, "energy_without_thermal_terms_by_ωB97M-V_kJ_per_mol": -85.5, "centre": "Si2", "centre's_charge": 1.93, "centre's_neighbours": [{"atoms": "Si2–N8", "group": "NH₂(Si), which leaves", "length_ang": 2.685, "bond_order": 0.11, "charge": -1.0, "hydrogen_bonds_accepted": 0}, {"atoms": "Si2–F1", "group": "F", "length_ang": 1.702, "bond_order": 0.5, "charge": -0.62, "hydrogen_bonds_accepted": 0, "angle_from_the_leaving_atom": 79}, {"atoms": "Si2–F3", "group": "F", "length_ang": 1.665, "bond_order": 0.55, "charge": -0.63, "hydrogen_bonds_accepted": 0, "angle_from_the_leaving_atom": 170}, {"atoms": "Si2–N4", "group": "NH(Si)", "length_ang": 1.764, "bond_order": 0.69, "charge": -1.19, "hydrogen_bonds_accepted": 0, "angle_from_the_leaving_atom": 85}, {"atoms": "Si2–F9", "group": "F", "length_ang": 1.7, "bond_order": 0.53, "charge": -0.64, "hydrogen_bonds_accepted": 0, "angle_from_the_leaving_atom": 77}, {"atoms": "Si2–O12", "group": "OH", "length_ang": 1.732, "bond_order": 0.61, "charge": -0.9, "hydrogen_bonds_accepted": 1, "angle_from_the_leaving_atom": 85}]}, {"point": "the products' complex", "molecules": "Si₃H₉N₃OF₃⁻ + 2 H₂O", "free_energy_at_25_C_kJ_per_mol": {"ωB97M-V": -44.1, "PBE0-D3(BJ)": -34.6, "r²SCAN-D4": -48.3, "LC-ωPBE-D3(BJ)": -33.4, "ωB97M-V in C-PCM": -47.4}, "energy_without_thermal_terms_by_ωB97M-V_kJ_per_mol": -127.0, "centre": "Si2", "centre's_charge": 1.94, "centre's_neighbours": [{"atoms": "Si2–N8", "group": "NH₂(Si), which leaves", "length_ang": 4.162, "bond_order": 0, "charge": -1.01, "hydrogen_bonds_accepted": 1}, {"atoms": "Si2–F1", "group": "F", "length_ang": 1.719, "bond_order": 0.47, "charge": -0.63, "hydrogen_bonds_accepted": 0}, {"atoms": "Si2–F3", "group": "F", "length_ang": 1.722, "bond_order": 0.49, "charge": -0.66, "hydrogen_bonds_accepted": 0}, {"atoms": "Si2–N4", "group": "NH(Si)", "length_ang": 1.737, "bond_order": 0.73, "charge": -1.19, "hydrogen_bonds_accepted": 1}, {"atoms": "Si2–F9", "group": "F", "length_ang": 1.652, "bond_order": 0.57, "charge": -0.61, "hydrogen_bonds_accepted": 0}, {"atoms": "Si2–O12", "group": "OH", "length_ang": 1.675, "bond_order": 0.71, "charge": -0.93, "hydrogen_bonds_accepted": 0}]}], "barrier": {"at_25_C_kJ_per_mol": {"ωB97M-V": 71.8, "PBE0-D3(BJ)": 76.6, "r²SCAN-D4": 70.5, "LC-ωPBE-D3(BJ)": 76.5, "ωB97M-V in C-PCM": 65.8}, "range_over_the_methods_kJ_per_mol": 10.8, "that_range_as_percent_of_ωB97M-V's_barrier": 15, "by_ωB97M-V_it_runs": "from the separate reactants to saddle 1", "its_parts_by_ωB97M-V_kJ_per_mol": {"energy_in_a_vacuum": -44.3, "the_continuum": 38.2, "zero_point_energy": 13.5, "thermal_enthalpy": -5.4, "minus_T_times_entropy": 69.8}, "the_same_rise_by_the_structures'_B3LYP-D4_kJ_per_mol": 75.7}, "rates": [{"celsius": 25, "barrier_by_ωB97M-V_kJ_per_mol": 71.8, "log10_of_the_rate_per_second_with_1_mol_per_L_of_etchant": {"ωB97M-V": 0.2, "PBE0-D3(BJ)": -0.6, "r²SCAN-D4": 0.4, "LC-ωPBE-D3(BJ)": -0.6, "ωB97M-V in C-PCM": 1.3}, "log10_of_the_dilute_rate_constant_from_the_separate_reactants_by_ωB97M-V_L_per_mol_s": 0.2}, {"celsius": 80, "barrier_by_ωB97M-V_kJ_per_mol": 84.1, "log10_of_the_rate_per_second_with_1_mol_per_L_of_etchant": {"ωB97M-V": 0.4, "PBE0-D3(BJ)": -0.3, "r²SCAN-D4": 0.6, "LC-ωPBE-D3(BJ)": -0.3, "ωB97M-V in C-PCM": 1.3}}], "another_path": {"mechanism": "associative: the centre takes a new group, and the bond breaks afterwards", "points": ["the reactants' complex", "saddle 1", "intermediate 1", {"point": "saddle 5", "what": "Between the two ends of its descents, H21 moves from F9 to O10 and H24 moves from O10 to N4.", "unstable_mode_per_cm": "974i", "that_mode_mostly_changes": ["N4–H24", "O10–H24"], "free_energy_at_25_C_kJ_per_mol": {"ωB97M-V": 43.4, "PBE0-D3(BJ)": 39.1, "r²SCAN-D4": 28.0, "LC-ωPBE-D3(BJ)": 41.0, "ωB97M-V in C-PCM": 41.0}, "energy_without_thermal_terms_by_ωB97M-V_kJ_per_mol": -24.6, "centre": "Si2", "centre's_charge": 1.87, "centre's_neighbours": [{"atoms": "Si2–N8", "group": "NH(Si), which leaves", "length_ang": 1.734, "bond_order": 0.75, "charge": -1.19, "hydrogen_bonds_accepted": 0}, {"atoms": "Si2–F1", "group": "F", "length_ang": 1.721, "bond_order": 0.47, "charge": -0.63, "hydrogen_bonds_accepted": 1, "angle_from_the_leaving_atom": 93}, {"atoms": "Si2–F3", "group": "F", "length_ang": 1.758, "bond_order": 0.43, "charge": -0.64, "hydrogen_bonds_accepted": 0, "angle_from_the_leaving_atom": 89}, {"atoms": "Si2–N4", "group": "NH(Si)", "length_ang": 1.808, "bond_order": 0.6, "charge": -1.09, "hydrogen_bonds_accepted": 1, "angle_from_the_leaving_atom": 114}, {"atoms": "Si2–O12", "group": "OH", "length_ang": 1.671, "bond_order": 0.73, "charge": -0.91, "hydrogen_bonds_accepted": 0, "angle_from_the_leaving_atom": 126}], "other_changing_bonds": [{"atoms": "N4–H24", "length_ang": 1.343, "bond_order": 0.38}, {"atoms": "F9–H21", "length_ang": 1.246, "bond_order": 0.32}, {"atoms": "O10–H21", "length_ang": 1.119, "bond_order": 0.52}, {"atoms": "O10–H24", "length_ang": 1.18, "bond_order": 0.46}], "other_imaginary_modes_counted_as_real_per_cm": ["7i", "3i"]}, {"point": "intermediate 4", "what": "an adduct", "molecules": "Si₃H₉N₃OF₂ + F⁻ + 2 H₂O", "free_energy_at_25_C_kJ_per_mol": {"ωB97M-V": 11.6, "PBE0-D3(BJ)": 11.8, "r²SCAN-D4": 4.3, "LC-ωPBE-D3(BJ)": 12.5, "ωB97M-V in C-PCM": 14.2}, "energy_without_thermal_terms_by_ωB97M-V_kJ_per_mol": -71.8, "note": "It's the same molecule as intermediate 2, but for its conformer and any protons away from the centre, with a like group named as the one that leaves. So no saddle need be crossed between them.", "centre": "Si2", "centre's_charge": 1.91, "centre's_neighbours": [{"atoms": "Si2–N8", "group": "NH(Si), which leaves", "length_ang": 1.73, "bond_order": 0.75, "charge": -1.21, "hydrogen_bonds_accepted": 0}, {"atoms": "Si2–F1", "group": "F", "length_ang": 1.65, "bond_order": 0.57, "charge": -0.61, "hydrogen_bonds_accepted": 0, "angle_from_the_leaving_atom": 118}, {"atoms": "Si2–F3", "group": "F", "length_ang": 1.69, "bond_order": 0.52, "charge": -0.65, "hydrogen_bonds_accepted": 0, "angle_from_the_leaving_atom": 93}, {"atoms": "Si2–N4", "group": "NH₂(Si)", "length_ang": 2.068, "bond_order": 0.38, "charge": -0.96, "hydrogen_bonds_accepted": 0, "angle_from_the_leaving_atom": 92}, {"atoms": "Si2–O12", "group": "OH", "length_ang": 1.647, "bond_order": 0.76, "charge": -0.95, "hydrogen_bonds_accepted": 0, "angle_from_the_leaving_atom": 124}], "imaginary_modes_counted_as_real_per_cm": ["60i"]}, {"point": "saddle 6", "what": "Between the two ends of its descents, Si2–F9 forms.", "unstable_mode_per_cm": "95i", "that_mode_mostly_changes": ["Si2–F9"], "free_energy_at_25_C_kJ_per_mol": {"ωB97M-V": 52.0, "PBE0-D3(BJ)": 62.5, "r²SCAN-D4": 47.6, "LC-ωPBE-D3(BJ)": 59.1, "ωB97M-V in C-PCM": 51.8}, "energy_without_thermal_terms_by_ωB97M-V_kJ_per_mol": -32.3, "centre": "Si2", "centre's_charge": 1.88, "centre's_neighbours": [{"atoms": "Si2–N8", "group": "NH(Si), which leaves", "length_ang": 1.733, "bond_order": 0.72, "charge": -1.21, "hydrogen_bonds_accepted": 0}, {"atoms": "Si2–F1", "group": "F", "length_ang": 1.704, "bond_order": 0.49, "charge": -0.61, "hydrogen_bonds_accepted": 0, "angle_from_the_leaving_atom": 95}, {"atoms": "Si2–F3", "group": "F", "length_ang": 1.674, "bond_order": 0.56, "charge": -0.62, "hydrogen_bonds_accepted": 0, "angle_from_the_leaving_atom": 108}, {"atoms": "Si2–N4", "group": "NH₂(Si)", "length_ang": 1.969, "bond_order": 0.43, "charge": -0.95, "hydrogen_bonds_accepted": 0, "angle_from_the_leaving_atom": 101}, {"atoms": "Si2–F9", "group": "F", "length_ang": 2.618, "bond_order": 0.11, "charge": -0.7, "hydrogen_bonds_accepted": 2, "angle_from_the_leaving_atom": 170}, {"atoms": "Si2–O12", "group": "OH", "length_ang": 1.689, "bond_order": 0.69, "charge": -0.95, "hydrogen_bonds_accepted": 0, "angle_from_the_leaving_atom": 102}]}, {"point": "intermediate 5", "what": "an adduct", "molecules": "Si₃H₉N₃OF₃⁻ + 2 H₂O", "free_energy_at_25_C_kJ_per_mol": {"ωB97M-V": -1.5, "PBE0-D3(BJ)": 10.3, "r²SCAN-D4": -3.8, "LC-ωPBE-D3(BJ)": 5.2, "ωB97M-V in C-PCM": -1.6}, "energy_without_thermal_terms_by_ωB97M-V_kJ_per_mol": -88.7, "note": "It's the same molecule as intermediate 3, but for its conformer and any protons away from the centre, with a like group named as the one that leaves. So no saddle need be crossed between them.", "centre": "Si2", "centre's_charge": 1.88, "centre's_neighbours": [{"atoms": "Si2–N8", "group": "NH(Si), which leaves", "length_ang": 1.817, "bond_order": 0.6, "charge": -1.17, "hydrogen_bonds_accepted": 1}, {"atoms": "Si2–F1", "group": "F", "length_ang": 1.704, "bond_order": 0.51, "charge": -0.64, "hydrogen_bonds_accepted": 0, "angle_from_the_leaving_atom": 96}, {"atoms": "Si2–F3", "group": "F", "length_ang": 1.722, "bond_order": 0.47, "charge": -0.63, "hydrogen_bonds_accepted": 0, "angle_from_the_leaving_atom": 89}, {"atoms": "Si2–N4", "group": "NH₂(Si)", "length_ang": 2.091, "bond_order": 0.35, "charge": -0.94, "hydrogen_bonds_accepted": 0, "angle_from_the_leaving_atom": 90}, {"atoms": "Si2–F9", "group": "F", "length_ang": 1.723, "bond_order": 0.5, "charge": -0.65, "hydrogen_bonds_accepted": 0, "angle_from_the_leaving_atom": 174}, {"atoms": "Si2–O12", "group": "OH", "length_ang": 1.749, "bond_order": 0.58, "charge": -0.91, "hydrogen_bonds_accepted": 1, "angle_from_the_leaving_atom": 91}]}, "intermediate 3", "saddle 4", "the products' complex"], "barrier_at_25_C_kJ_per_mol": {"ωB97M-V": 71.8, "PBE0-D3(BJ)": 76.6, "r²SCAN-D4": 70.5, "LC-ωPBE-D3(BJ)": 76.5, "ωB97M-V in C-PCM": 65.8}}, "other_minima": [{"point": "intermediate 6", "what": "an adduct", "molecules": "Si₃H₇N₃F₃⁻ + 3 H₂O", "free_energy_at_25_C_kJ_per_mol": {"ωB97M-V": 11.2, "PBE0-D3(BJ)": 17.1, "r²SCAN-D4": 9.8, "LC-ωPBE-D3(BJ)": 16.6, "ωB97M-V in C-PCM": 10.5}, "energy_without_thermal_terms_by_ωB97M-V_kJ_per_mol": -69.5, "centre": "Si2", "centre's_charge": 1.91, "centre's_neighbours": [{"atoms": "Si2–N8", "group": "NH(Si), which leaves", "length_ang": 1.756, "bond_order": 0.69, "charge": -1.17, "hydrogen_bonds_accepted": 1}, {"atoms": "Si2–F1", "group": "F", "length_ang": 1.645, "bond_order": 0.6, "charge": -0.6, "hydrogen_bonds_accepted": 0, "angle_from_the_leaving_atom": 121}, {"atoms": "Si2–F3", "group": "F", "length_ang": 1.739, "bond_order": 0.44, "charge": -0.64, "hydrogen_bonds_accepted": 0, "angle_from_the_leaving_atom": 88}, {"atoms": "Si2–N4", "group": "NH(Si)", "length_ang": 1.738, "bond_order": 0.74, "charge": -1.19, "hydrogen_bonds_accepted": 0, "angle_from_the_leaving_atom": 116}, {"atoms": "Si2–F9", "group": "F", "length_ang": 1.726, "bond_order": 0.48, "charge": -0.63, "hydrogen_bonds_accepted": 1, "angle_from_the_leaving_atom": 93}]}], "net_reaction": {"about": "That bond's reaction with the neutral reagent, between separate molecules in the continuum with no explicit water, each at 1 mol/L but for water, which is pure. Against eight measured equilibria, ωB97M-V's net reactions are 28 kJ/mol (109%) too favourable for the four in which HF replaces a borate's OH, and 6 (47%) off on average for the rest. Against the NBS tables (Wagman et al., J. Phys. Chem. Ref. Data 11, Suppl. 2, 1982), ωB97M-V in SMD hydrates a lone HF 14 kJ/mol (43%) too weakly, and a water 4 kJ/mol (16%) too strongly, which by itself makes the side with HF too high.", "smiles": "F + F[Si]1(F)N[SiH2]N[SiH2]N1 >> N[SiH2]N[SiH2]N[Si](F)(F)F", "free_energy_at_25_C_kJ_per_mol": {"ωB97M-V": -41.8, "PBE0-D3(BJ)": -37.8, "r²SCAN-D4": -48.6, "LC-ωPBE-D3(BJ)": -34.9, "CCSD(T)": -40.2, "ωB97M-V in C-PCM": -42.2}, "energy_without_thermal_terms_by_ωB97M-V_kJ_per_mol": -81.9}, "other_saddles_or_held_points": {"about": "These are the structures' own B3LYP-D4 energies, with no thermal terms, above the reactants' complex. None is on the paths above.", "list": [{"between": ["the reactants' complex", "intermediate 6"], "is_a_saddle": true, "energy_kJ_per_mol": 18.1, "changing_bonds_ang": ["Si–F 2.47"]}, {"between": ["the reactants' complex", "an adduct"], "is_a_saddle": true, "energy_kJ_per_mol": 26.1, "changing_bonds_ang": ["Si–O 2.38"]}, {"between": ["intermediate 1", "an adduct"], "is_a_saddle": true, "energy_kJ_per_mol": 33.0, "changing_bonds_ang": ["F–H 1.35", "O–H 1.06", "O–H 1.23", "O–H 1.18"]}]}, "starts_in_the_search": 9161, "series": ["SiF₂ in a ring of NH and SiH₂, in which what changes is the ring's size", "SiF₂–NH in the ring SiF₂NH(SiH₂NH)₂ with each etchant"], "structures_ang": {"the separate cluster": ["F -2.039 1.115 1.892", "Si -0.765 0.181 1.550", "F -0.505 -0.470 3.004", "N 0.544 1.108 1.037", "Si 1.443 1.020 -0.452", "N 0.535 0.011 -1.515", "Si -0.592 -1.253 -1.204", "N -1.136 -1.027 0.433", "H 0.889 1.803 1.705", "H 1.594 2.366 -1.055", "H 2.806 0.498 -0.174", "H 0.693 0.199 -2.508", "H -0.015 -2.618 -1.315", "H -1.705 -1.165 -2.182", "H -1.747 -1.770 0.783"], "the reactants' complex": ["F -2.269 0.477 -1.248", "Si -1.284 -0.647 -0.622", "F -2.207 -1.132 0.619", "N 0.157 0.014 -0.081", "Si 1.791 -0.410 -0.467", "N 1.728 -1.851 -1.417", "Si 0.448 -2.637 -2.258", "N -1.032 -1.888 -1.735", "F -0.255 2.095 1.742", "O 2.323 2.478 1.885", "O -1.688 0.444 3.199", "O -1.947 3.218 0.080", "H 0.053 0.800 0.592", "H 2.579 -0.657 0.767", "H 2.455 0.707 -1.188", "H 2.632 -2.320 -1.514", "H 0.452 -4.091 -1.950", "H 0.555 -2.509 -3.735", "H -1.871 -2.238 -2.206", "H 1.341 2.327 1.854", "H 2.688 1.657 2.246", "H -1.995 -0.208 2.551", "H -1.141 1.078 2.664", "H -2.213 2.483 -0.493", "H -1.301 2.809 0.714"], "saddle 1": ["F 1.776 2.204 -1.756", "Si 1.294 1.304 -0.473", "F 2.734 0.615 -0.214", "N 0.763 2.467 0.648", "Si -0.732 2.405 1.532", "N -1.821 1.353 0.696", "Si -1.472 0.036 -0.369", "N 0.068 0.318 -1.155", "F 1.610 -2.505 1.137", "O -1.203 -3.755 -1.790", "O 1.148 -2.414 -1.379", "O 0.815 -0.148 1.407", "H 1.153 3.402 0.520", "H -1.293 3.780 1.585", "H -0.517 1.973 2.938", "H -2.800 1.431 0.979", "H -1.488 -1.278 0.314", "H -2.498 -0.014 -1.441", "H 1.291 0.204 2.172", "H -1.771 -3.486 -1.052", "H 1.363 -2.523 -0.403", "H 0.831 -1.486 -1.420", "H -0.348 -3.277 -1.627", "H -0.045 0.505 -2.155", "H 1.142 -1.112 1.305"], "intermediate 1": ["F -1.023 -1.053 -1.875", "Si -0.405 -1.501 -0.296", "F 0.132 -1.958 1.284", "N 1.183 -1.001 -0.798", "Si 1.350 0.430 -1.743", "N 0.222 1.628 -1.140", "Si -1.379 1.341 -0.521", "N -1.407 -0.174 0.374", "F -3.789 -0.969 0.494", "O 1.550 2.215 1.469", "O 1.657 -0.261 2.780", "O -1.027 -3.043 -0.472", "H 1.921 -1.137 -0.108", "H 2.725 0.963 -1.567", "H 1.148 0.193 -3.194", "H 0.341 2.561 -1.547", "H -2.416 1.317 -1.576", "H -1.717 2.432 0.426", "H -2.814 -0.646 0.433", "H 1.130 2.041 0.601", "H 2.560 -0.612 2.771", "H 1.133 -0.905 2.259", "H 1.589 1.334 1.906", "H -1.199 -0.018 1.364", "H -1.465 -3.180 -1.324"], "saddle 2": ["F -2.901 -1.628 -0.442", "Si -1.591 -0.568 -0.004", "F -2.697 0.346 0.833", "N -1.316 -0.235 -1.684", "Si -0.264 0.789 -2.587", "N 0.121 2.160 -1.612", "Si -0.041 2.207 0.100", "N -0.188 0.531 0.572", "F 3.025 -1.121 2.083", "O 2.055 -0.542 0.024", "O 0.618 -1.703 3.223", "O -0.901 -1.832 0.884", "H -1.964 -0.746 -2.284", "H 0.980 0.084 -3.011", "H -0.955 1.201 -3.838", "H 0.548 2.963 -2.076", "H 1.166 2.799 0.733", "H -1.207 3.015 0.546", "H -0.154 0.464 1.595", "H 1.909 -1.349 -0.494", "H 2.558 -0.847 1.050", "H 1.517 -1.502 2.883", "H 0.065 -1.751 2.412", "H 1.040 -0.091 0.244", "H -1.425 -2.646 0.852"], "intermediate 2": ["F -0.098 2.363 -2.876", "Si -0.198 1.037 -1.830", "F -1.224 0.293 -2.886", "N -0.902 1.975 -0.558", "Si -1.068 1.910 1.156", "N -1.580 0.307 1.541", "Si -1.809 -0.895 0.347", "N -0.421 -0.713 -0.764", "F 2.319 -0.904 -0.165", "O 2.232 0.062 2.266", "O 1.886 -3.488 -0.203", "O 1.414 0.722 -1.963", "H -1.106 2.916 -0.902", "H 0.192 2.193 1.902", "H -2.041 2.962 1.544", "H -1.555 0.008 2.517", "H -1.802 -2.233 0.977", "H -3.012 -0.729 -0.496", "H 1.823 0.079 -1.321", "H 1.636 0.825 2.229", "H 2.059 -2.510 -0.185", "H 0.968 -3.578 0.093", "H 2.258 -0.285 1.335", "H -0.441 -1.433 -1.495", "H 0.468 -0.883 -0.261"], "saddle 3": ["F -0.355 -0.151 -1.235", "Si 0.273 -0.825 0.202", "F 0.555 -1.249 1.813", "N 1.926 -0.781 -0.351", "Si 2.529 0.349 -1.489", "N 1.910 1.935 -1.109", "Si 0.482 2.354 -0.267", "N 0.127 1.009 0.877", "F -2.000 -0.491 1.061", "O -3.237 0.279 -1.094", "O -2.386 -2.904 1.865", "O -0.370 -2.336 -0.180", "H 2.616 -1.171 0.290", "H 4.012 0.391 -1.414", "H 2.162 -0.013 -2.884", "H 2.441 2.724 -1.485", "H -0.742 2.540 -1.072", "H 0.713 3.581 0.532", "H -0.847 1.041 1.214", "H -2.473 0.333 -1.689", "H -2.051 -2.974 2.770", "H -2.304 -1.935 1.631", "H -2.818 -0.028 -0.245", "H 0.714 1.074 1.716", "H -0.875 -2.752 0.541"], "intermediate 3": ["F -1.291 1.292 2.205", "Si -0.722 0.887 0.625", "F -0.271 -0.674 1.255", "N -0.005 0.470 -0.972", "Si 1.181 -0.683 -1.365", "N 2.561 -0.205 -0.419", "Si 2.529 1.331 0.330", "N 1.091 1.473 1.391", "F -0.924 2.528 0.164", "O -2.859 -1.677 -1.408", "O -1.563 -3.033 0.697", "O -2.334 0.407 0.156", "H -0.370 1.019 -1.748", "H 1.438 -0.598 -2.832", "H 0.894 -2.111 -1.069", "H 3.329 -0.843 -0.212", "H 3.748 1.482 1.160", "H 2.416 2.475 -0.599", "H 0.964 2.444 1.697", "H -2.651 -0.863 -0.864", "H -1.069 -2.228 0.957", "H -2.272 -1.619 -2.176", "H -2.058 -2.726 -0.093", "H 1.217 0.931 2.252", "H -2.978 0.521 0.867"], "saddle 4": ["F -2.408 0.386 -0.724", "Si -1.775 0.550 0.848", "F -3.206 0.232 1.637", "N -1.043 -1.047 0.688", "Si -0.804 -1.933 -0.750", "N 0.285 -1.089 -1.833", "Si 0.359 0.611 -2.149", "N 0.301 1.414 -0.619", "F -2.071 2.217 0.691", "O 1.859 0.271 2.234", "O 2.659 -1.226 0.016", "O -0.767 0.892 2.214", "H -0.420 -1.308 1.450", "H -0.143 -3.225 -0.420", "H -2.079 -2.259 -1.440", "H 0.660 -1.667 -2.590", "H -0.755 1.172 -2.953", "H 1.610 0.819 -2.931", "H 1.075 1.257 0.026", "H 2.335 1.113 2.281", "H 0.895 0.519 2.228", "H 2.349 -0.684 0.778", "H 1.913 -1.209 -0.618", "H -0.892 1.787 2.560", "H 0.064 2.405 -0.626"], "the products' complex": ["F 1.023 1.263 -0.850", "Si -0.449 2.139 -0.706", "F -1.903 3.040 -0.510", "N -1.335 0.736 -1.216", "Si -0.675 -0.737 -1.851", "N 0.139 -1.725 -0.689", "Si 1.784 -1.663 -0.188", "N 2.021 -0.623 1.191", "F -0.136 2.338 0.904", "O -0.112 -0.837 2.982", "O -2.366 -0.295 1.442", "O 0.188 3.309 -1.722", "H -2.323 0.894 -1.414", "H 0.287 -0.498 -2.952", "H -1.842 -1.494 -2.371", "H -0.485 -2.220 -0.047", "H 2.578 -1.259 -1.374", "H 2.228 -3.002 0.275", "H 2.868 -0.792 1.737", "H -2.003 0.050 0.603", "H 0.666 -0.798 2.355", "H -1.571 -0.500 1.987", "H -0.116 -1.746 3.317", "H -0.420 4.046 -1.877", "H 1.954 0.375 0.974"], "saddle 5": ["F -0.923 -1.537 -1.199", "Si 0.236 -1.060 -0.020", "F 1.439 -0.500 1.133", "N -0.330 0.655 -0.087", "Si -0.457 1.476 1.485", "N -0.916 0.366 2.720", "Si -0.596 -1.342 2.828", "N -0.495 -2.007 1.235", "F 1.037 1.273 -3.766", "O 1.253 1.994 -1.524", "O -0.964 -0.482 -3.786", "O 1.444 -1.568 -1.057", "H -1.211 0.721 -0.607", "H -1.508 2.515 1.363", "H 0.836 2.157 1.727", "H -1.463 0.769 3.483", "H 0.632 -1.616 3.615", "H -1.734 -1.975 3.544", "H -1.314 -2.542 0.947", "H 2.162 1.832 -1.225", "H 1.174 1.650 -2.586", "H -0.216 0.164 -3.785", "H 2.334 -1.430 -0.702", "H 0.529 1.357 -0.844", "H -0.951 -0.872 -2.892"], "intermediate 4": ["F -2.309 -0.327 -2.024", "Si -1.388 0.856 -1.335", "F -2.089 1.990 -2.374", "N -0.743 -0.705 -0.141", "Si 0.648 -1.693 -0.657", "N 1.950 -0.574 -0.656", "Si 1.846 0.940 -1.497", "N 0.199 1.113 -1.973", "F -0.909 0.824 2.231", "O 1.716 0.538 2.295", "O -1.933 -1.349 3.273", "O -1.972 1.609 0.008", "H -0.580 -0.318 0.806", "H 0.277 -2.262 -1.970", "H 0.922 -2.776 0.310", "H 2.875 -0.918 -0.390", "H 2.335 2.020 -0.600", "H 2.678 0.979 -2.727", "H 1.892 0.180 1.407", "H -1.584 -1.283 -0.040", "H -1.539 -2.067 2.757", "H -1.543 -0.522 2.884", "H 0.735 0.680 2.304", "H 0.133 1.726 -2.789", "H -1.618 1.338 0.899"], "saddle 6": ["F 0.087 -0.103 -1.342", "Si -0.470 0.792 -0.005", "F -1.738 1.303 -0.971", "N 0.437 -0.634 1.004", "Si 2.013 -1.234 0.384", "N 2.920 0.135 -0.101", "Si 2.358 1.675 -0.693", "N 0.787 1.984 -0.071", "F -2.020 -1.310 0.177", "O -3.872 0.047 1.295", "O -1.590 -2.333 -2.160", "O -1.276 1.222 1.416", "H 0.501 -0.323 1.979", "H 1.691 -2.223 -0.665", "H 2.717 -1.927 1.489", "H 3.934 0.008 -0.086", "H 3.293 2.729 -0.225", "H 2.369 1.686 -2.179", "H -4.452 0.409 0.609", "H -0.294 -1.365 0.987", "H -0.854 -1.768 -2.440", "H -1.802 -1.969 -1.256", "H -3.231 -0.553 0.810", "H 0.723 2.728 0.622", "H -2.233 1.024 1.422"], "intermediate 5": ["F -0.677 2.252 1.493", "Si -0.116 1.335 0.171", "F -1.729 1.109 -0.391", "N 0.454 0.398 -1.610", "Si -0.731 -0.688 -2.382", "N -1.246 -1.789 -1.180", "Si -1.307 -1.510 0.539", "N -0.201 -0.280 1.001", "F -0.027 2.770 -0.778", "O -0.859 0.324 3.677", "O 3.196 -0.529 -0.161", "O 1.574 1.488 0.595", "H 1.325 -0.103 -1.400", "H -1.763 0.187 -2.983", "H -0.083 -1.446 -3.482", "H -1.508 -2.721 -1.505", "H -2.684 -1.175 0.981", "H -0.935 -2.790 1.202", "H -0.642 0.104 2.728", "H 2.644 0.226 0.178", "H 1.944 2.335 0.313", "H 0.719 1.160 -2.241", "H 2.919 -1.290 0.370", "H -0.989 1.284 3.642", "H 0.723 -0.653 1.223"], "intermediate 6": ["F 1.965 1.248 -2.345", "Si 1.095 0.733 -1.048", "F 1.831 -0.831 -1.247", "N 1.708 0.795 0.576", "Si 1.594 -0.638 1.531", "N 0.075 -1.443 1.169", "Si -0.724 -1.522 -0.388", "N -0.471 -0.035 -1.253", "F 0.407 2.313 -0.959", "O -1.739 0.382 2.492", "O -1.589 2.730 0.965", "O -0.691 -0.666 -4.042", "H 1.512 1.657 1.084", "H 1.578 -0.248 2.965", "H 2.737 -1.562 1.333", "H -0.083 -2.280 1.739", "H -2.182 -1.674 -0.154", "H -0.268 -2.696 -1.170", "H -0.598 -0.463 -3.078", "H -1.116 -0.273 2.091", "H -1.608 1.898 1.489", "H -1.397 0.535 3.386", "H -0.887 2.594 0.301", "H -1.259 0.610 -1.175", "H 0.110 -1.165 -4.262"]}, "run_times": ["search by a learned potential (OrbMol-v2) plus a model of solvation (25 atoms): 619 s on 32 vCPUs (Intel Xeon).", "convergence of saddles, with the descents to their ends, by B3LYP-D4 in C-PCM water, in PySCF, 10 runs (25 atoms): 147 to 787 s each on 8 vCPUs (AMD EPYC, Intel Xeon).", "relaxation of the lowest candidates by B3LYP-D4 in C-PCM water, in PySCF, 11 runs (15 to 25 atoms): 52 to 947 s each on 8 vCPUs (AMD EPYC, Intel Xeon).", "vibrations by B3LYP-D4 in C-PCM water, in PySCF, 16 runs (15 to 25 atoms): 188 to 1,148 s each on 16 vCPUs (AMD EPYC, Intel Xeon).", "def2-TZVPD single points in PySCF, in four functionals in SMD water, and in ωB97M-V also in C-PCM and a vacuum, 20 runs (2 to 25 atoms): 11 to 1,103 s each on 4 vCPUs (AMD EPYC, Intel Xeon).", "search by a learned potential (OrbMol-v2) plus a model of solvation, 3 runs (10 to 17 atoms): 123 to 194 s each on 16 vCPUs (AMD EPYC, Intel Xeon).", "relaxation of the lowest candidates by B3LYP-D4 in C-PCM water, in PySCF, 2 runs (2 to 10 atoms): 12 to 149 s each on 4 vCPUs (AMD EPYC, Intel Xeon).", "vibrations by B3LYP-D4 in C-PCM water, in PySCF, 2 runs (2 to 10 atoms): 7 to 75 s each on 4 vCPUs (AMD EPYC, Intel Xeon).", "search by a learned potential (OrbMol-v2) plus a model of solvation (2 atoms): 11 s on 4 vCPUs (AMD EPYC)."]}